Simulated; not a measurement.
{"formula": "GaAlSn", "space_group": "F-43m", "property": "optical response and colour of a metal", "method": {"name": "r²SCAN", "program": "dft", "known_error": "In our tests on 21 metals, its reflectance near 633 nm missed the measured one by 4 percentage points in the median, but by 19 to 28 in copper, TiN and AuAl₂, and in an earlier test by 38 in VN."}, "notes": ["The spectrum is that of independent particles, without local fields or spin–orbit coupling. The free electrons' damping isn't calculated, but taken as 0.1 eV. The transitions between bands are smeared by 0.1 eV, and their lifetimes, which would smooth peaks and dips, are left out.", "A reflectance is a flat surface's at normal incidence, and the colour is that of its mirror reflection in daylight. They and ε are means over polarisations. The film is free-standing and has that mean ε, and the sunlight is AM1.5G. The sphere is far smaller than the wavelength, and a value for a range is a mean over photon energy. The dip is the lowest clear local minimum from 390 to 750 nm, and its place is only rough.", "The lowest plasmon is taken as the first energy at which ε₁ rises through zero with an ε₂ under 2, or under 5 if that zero is sharp. The strongest peak of energy loss can lie far higher. Over 8 eV ε₁ often grazes zero, so the plasmon can be many eV wide, and another zero could have counted. Its energy hasn't been tested against measurement.", "The remaining notes are on the crystal's structure and ground state.", "r²SCAN puts grey tin, the reference for Sn, about 0.1 eV per atom too far below white tin, the metal (against the real difference in Mehl et al., arXiv:2010.07168). So a metal's formation energy can be about 0.1 eV too high for each Sn atom, as our fit to measured intermetallics also finds, with a wide scatter. That changes its energy above the hull only where elemental Sn is a competing phase."], "caution": "The crystal's structure or ground state is in some doubt; see the notes after the results.", "values": {"unscreened_plasma_energy_of_free_electrons_eV": 2.71, "lowest_plasmon_eV": 13.61, "interband_onset_eV": null, "reflectance_percent": {"450 nm": 82, "550 nm": 90, "633 nm": 91, "650 nm": 90}, "permittivity_at_633_nm": {"ε1": -37, "ε2": 12}, "dip_in_reflectance": {"wavelength_nm": 410, "reflectance_percent": 51}, "interband_ε2": {"0.5 eV": 726, "0.75 eV": 219, "1 eV": 79, "1.25 eV": 41, "1.5 eV": 35, "2 eV": 11, "3 eV": 7.7, "5 eV": 3.5}, "plasmonic_quality_−ε1/ε2_at_633_nm": 3.0, "colour_CIELAB": {"L*": 96, "a*": -3, "b*": 7, "C*": 8}, "sunlight_absorbed_by_an_opaque_piece_percent": 14, "daylight_through_a_10_nm_film_percent": 22, "absorption_of_a_small_sphere_in_water_um2_per_um3": {"400 to 700 nm": 13, "700 to 1350 nm": 1.1}, "mean_interband_ε2_from_800_to_2500_nm": 170}, "structure": {"cell": {"a": 6.522}, "sites": [["Ga", "4a", 0, 0, 0], ["Al", "4c", 0.25, 0.25, 0.25], ["Sn", "4b", 0.5, 0.5, 0.5]], "relaxed_in": "r²SCAN", "starting_structure": "a calculated one from the Alexandria database"}, "ground_state": {"method": "r²SCAN", "program": "dft", "energy_above_hull_meV_per_atom": 139, "magnetic_order": "none"}, "notes_on_the_results": {"notes": ["The mean ε₁ first rises through zero at 0.10 eV, but with an ε₂ of 369 that is too damped to count as a plasmon. The lowest zero that is sharp, or has little loss, is the plasmon at 13.61 eV.", "Up to 8 eV, the mean ε₂ of the transitions between bands has local peaks of 722 at 0.5 eV and 16 at 3.6 eV. It is already over 1 at 0.3 eV, the lowest energy that is looked at, so no onset is given. A clear window, in which it stays under 1 just above the plasmon, is looked for only where the plasmon lies under 5 eV.", "Between 0.5 and 5 eV, a small sphere of it in water absorbs with its most prominent peak at 2.92 eV, where its cross-section for each volume is 50 μm² per μm³ and ε is −5.4 + 5.6i. By 5 eV that cross-section has risen further, to 62. The sphere's plasmon needs ε₁ near −3.5 and a small ε₂.", "The remaining notes are on the crystal's structure and ground state.", "The ground state's bands, in r²SCAN, touch or overlap only slightly, and that functional can close a real gap."]}, "run_times": {"this_property": ["r²SCAN single point with independent-particle optics (3 atoms, 1,024 k-points, 36 bands, k·p interpolation between the k-points): 22 s on 4 vCPUs (AMD EPYC)."]}}